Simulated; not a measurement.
{"formula": "YCuSe2", "space_group": "P-42_1m", "property": "effective masses", "method": {"name": "r²SCAN without spin–orbit coupling or phonons, as the bare bands' conductivity masses, averaged over each edge's carriers at 300 K", "program": "The DFT code and BoltzTraP2 26.3.1", "known_error": "In our tests against HSE06 with spin–orbit coupling, r²SCAN's mean masses were 8% off for the electrons of 12 semiconductors and 13% off for the holes of nine, which were mostly too light."}, "notes": ["A carrier's mass is the harmonic mean over directions.", "The distance to the next band is the least at one k-point, among the states within 0.1 eV of the edge.", "The remaining notes are on the crystal's structure and ground state.", "r²SCAN puts Cu's and Ag's filled d levels too high, so such a compound's gap is typically 0.6 to 1.1 eV too narrow, and can close."], "caution": "The crystal's structure or ground state is in some doubt; see the notes after the results.", "structure": {"cell": {"a": 6.518, "c": 4.385}, "sites": [["Y", "2c", 0, 0.5, 0.2544], ["Cu", "2a", 0, 0, 0], ["Se", "4e", 0.1998, 0.6998, 0.7613]], "relaxed_in": "r²SCAN", "starting_structure": "a calculated one from the Alexandria database"}, "values": {"electron_mass_mₑ": 0.38, "electron_masses_by_direction_mₑ": {"in the ab plane": 0.48, "along c": 0.27}, "electron_density_of_states_mass_mₑ": 0.36, "effective_density_of_conduction_states_at_300_K_per_cm3": 5.5e+18, "conduction_bottom_at": "Γ", "distance_to_the_next_conduction_band_eV": 0.16, "hole_mass_mₑ": 1.0, "hole_masses_by_direction_mₑ": {"in the ab plane": 1.2, "along c": 0.75}, "hole_density_of_states_mass_mₑ": 1.3, "effective_density_of_valence_states_at_300_K_per_cm3": 3.7e+19, "valence_top_at": "Γ", "distance_to_the_next_valence_band_eV": 0.0}, "ground_state": {"method": "r²SCAN", "program": "dft", "energy_above_hull_meV_per_atom": 57, "magnetic_order": "none"}, "notes_on_the_results": {"notes": ["The remaining notes are on the crystal's structure and ground state.", "Another structure of this formula, one built by analogy with a form of CuScSe₂, in space group C2/m, lies 54 meV per atom below the crystal."]}, "run_times": {"this_property": ["r²SCAN single point with band energies, 2 runs (8 atoms, 48 k-points): 15 s (bands at 42 k-points) and 16 s (bands at 43 k-points) on 4 vCPUs (Intel Xeon).", "r²SCAN single point with band energies, 4 runs (8 atoms, 48 k-points): from 9 s (bands at 177 k-points) to 16 s (bands at 320 k-points) on 16 vCPUs, summing to 46 s.", "BoltzTraP2, band interpolation and Boltzmann transport (8 atoms, 6 bands, 485 irreducible k-points): 17 s on 4 vCPUs (AMD EPYC).", "Together these used 15 vCPU-minutes."]}}